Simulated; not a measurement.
{"formula": "Sr2LaRhO6", "space_group": "P2_1/c", "property": "orbital make-up of the electronic states", "method": {"name": "r²SCAN, with Löwdin's projections of the states", "program": "our DFT code", "known_error": "In our tests on 61 crystals, our DFT code and VASP agreed within 0.05 eV on a centre and 1 point on a share nine times in ten, but another choice of orbitals often changes a share by 10 to 60% of itself, and typically moves a centre by 0.1 eV, or by 0.3 for an early metal's d and 0.7 for a metal's p."}, "notes": ["Our DFT code projects the states on free atoms' orbitals, made orthogonal by Löwdin's method, and our own script averages over energy, so counts and shares are approximate.", "A shell's centre is the mean energy of the middle 80% of its filled states, over all its element's atoms, and its marks are the means around their 10% and 90% points. Its count includes its share of the bonds, so a formally empty shell has one too.", "What a shell has below the lowest energy that is counted, as in the 2s bands of N, O and F, is left out, so its count can be short.", "Energies are from the Fermi level, and states are counted down to −12 eV. A shell may have gaps between its marks, so its centre is a mean and needn't be a level. Weight in a distant band can pull a mark far out, and the centre too.", "Densities of states are of both spins, and are converged to about 5%, except beside narrow peaks and in dips. Those at the Fermi level are averaged over about 0.1 eV, so beside a steep edge they take in its tail.", "The rest of the states lies in shells that aren't named, such as most elements' outer s, or in no orbital, as between the atoms. Most metals' empty p shells aren't projected on, so their neighbours' counts and shares take in part of that weight.", "The empty d shell of Sr is projected on for the shares, and not for the counts.", "The d shells of Sr and La are wide enough to take in part of the neighbours' states, so their weight in the filled states and at the Fermi level can be too high.", "The f shell of La is empty in the free atom, so its count is mixed in from other states, and its weight in the filled states and at the Fermi level depends much on the projection.", "The remaining notes are on the crystal's structure and ground state.", "Without a U, r²SCAN can turn an insulating oxide or halide with moments into a metal.", "r²SCAN can give a metal moments that are too large, or that the real one lacks, and can choose the wrong order."], "caution": "The crystal's structure or ground state is in some doubt; see the notes after the results.", "values": {"filled_shells": {"La 5d": {"electrons_per_atom": 1.3, "centre_eV": -3.14, "lower_mark_eV": -5.5, "upper_mark_eV": -1.4}, "La 4f": {"electrons_per_atom": 0.3, "centre_eV": -2.16, "lower_mark_eV": -4.4, "upper_mark_eV": -1.0}, "Rh 4d": {"electrons_per_atom": 6.6, "centre_eV": -4.3, "lower_mark_eV": -5.8, "upper_mark_eV": -0.6}, "O 2p": {"electrons_per_atom": 4.9, "centre_eV": -2.66, "lower_mark_eV": -5.1, "upper_mark_eV": -1.2}}, "states_at_the_fermi_level_per_eV_per_atom": 0.34, "mean_states_per_eV_per_atom_in_ranges_from_the_fermi_level": {"−1.5 to 0 eV": 0.49, "−0.3 to 0 eV": 0.27, "0 to 0.3 eV": 0.49, "0 to 1.5 eV": 0.13}, "shares_at_the_fermi_level_percent": {"Rh 4d": 51, "O 2p": 39, "Sr 4d": 3, "La 5d": 3, "La 4f": 1, "the rest": 3}, "states_at_the_fermi_level_per_eV_per_atom_of_its_element": {"Sr 4d": 0.046, "La 5d": 0.089, "La 4f": 0.036, "Rh 4d": 1.77, "O 2p": 0.22}}, "structure": {"cell": {"a": 5.871, "b": 5.978, "c": 10.086, "beta": 124.35}, "sites": [["Sr", "4e", 0.2674, 0.0465, 0.7521], ["La", "2a", 0, 0, 0], ["Rh", "2d", 0.5, 0, 0.5], ["O", "4e", 0.1845, 0.0287, 0.2765], ["O", "4e", 0.2812, 0.6898, 0.0471], ["O", "4e", 0.3694, 0.2314, 0.0531]], "relaxed_in": "r²SCAN", "starting_structure": "a calculated one from the Alexandria database"}, "ground_state": {"method": "r²SCAN", "program": "our DFT code", "energy_above_hull_meV_per_atom": 47, "magnetic_order": "ferromagnetic"}, "notes_on_the_results": {"notes": ["Within 1.5 eV of the Fermi level the density of states, per eV and atom and averaged over about 0.1 eV, is highest (1.24) at −1.45 eV. It stays above half of that from −2.68 to −1.23 eV, which reaches beyond those 1.5 eV. Within 1.5 eV of the Fermi level it is lowest (0.000) at +1.35 eV.", "The remaining notes are on the crystal's structure and ground state.", "The ground state leaves out spin–orbit coupling, which is strong on Rh, and can change or remove the moments, and with them the order and any gap."]}, "run_times": {"this_property": ["Our DFT code, r²SCAN single point with density of states, 2 runs (20 atoms, 180 k-points, 968-point k-mesh for the density of states, spin-polarised): 2.2 to 2.6 min each on 16 vCPUs (AMD EPYC).", "Of these, the runs added for the analysis of the shells (methods run: r²SCAN) used 35 vCPU-minutes.", "Of these, the runs added for the analysis of the Fermi level (methods run: r²SCAN) used 41 vCPU-minutes.", "A calculation may also rest on runs that weren't added for it."]}}